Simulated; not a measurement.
{"formula": "Ni2PdF6", "space_group": "P-31m", "property": "orbital make-up of the electronic states", "method": {"name": "r²SCAN+U (U = 2.4 eV on Ni), with Löwdin's projections of the states", "program": "our DFT code", "known_error": "In our tests on eleven compounds of Cr to Ni, VASP's U, which acts on other orbitals than our DFT code's, gave the d states 1 to 9 points more of the valence edge, in one made the lowest empty state another band's, and moved the d states' centre up by up to 0.4 eV and the anion's p down by up to 0.6 in the five where those were compared, while another choice of orbitals often changes a share by 10 to 60% of itself."}, "notes": ["Our DFT code projects the states on free atoms' orbitals, made orthogonal by Löwdin's method, and our own script averages over energy, so counts and shares are approximate.", "A shell's centre is the mean energy of the middle 80% of its filled states, over all its element's atoms, and its marks are the means around their 10% and 90% points. Its count includes its share of the bonds, so a formally empty shell has one too.", "What a shell has below the lowest energy that is counted, as in the 2s bands of N, O and F, is left out, so its count can be short.", "Energies are from the valence-band top, and states are counted down to −12 eV. A shell may have gaps between its marks, so its centre is a mean and needn't be a level. Weight in a distant band can pull a mark far out, and the centre too.", "The U lowers the filled states of the shell that it acts on and raises the empty ones, so these figures depend on its size.", "The shares of the highest filled and the lowest empty state are means over any states that are degenerate with them. Those within 0.3 eV can differ, since a flatter band nearby can outweigh that state.", "The rest of the states lies in shells that aren't named, such as most elements' outer s, or in no orbital, as between the atoms. Most metals' empty p shells aren't projected on, so their neighbours' counts and shares take in part of that weight.", "The remaining notes are on the crystal's structure and ground state.", "r²SCAN+U can choose the wrong magnetic order, or give one to a crystal that really has none."], "caution": "The crystal's structure or ground state is in some doubt; see the notes after the results.", "structure": {"cell": {"a": 5.176, "c": 4.636}, "sites": [["Ni", "2c", "1/3", "2/3", 0], ["Pd", "1b", 0, 0, 0.5], ["F", "6k", 0.3481, 0, 0.2317]], "relaxed_in": "r²SCAN+U (U = 2.4 eV on Ni)", "starting_structure": "a calculated one from the Alexandria database"}, "values": {"filled_shells": {"Ni 3d": {"electrons_per_atom": 8.1, "centre_eV": -2.33, "lower_mark_eV": -5.5, "upper_mark_eV": -0.9}, "Pd 4d": {"electrons_per_atom": 8.3, "centre_eV": -1.37, "lower_mark_eV": -4.9, "upper_mark_eV": -0.3}, "F 2p": {"electrons_per_atom": 5.7, "centre_eV": -3.9, "lower_mark_eV": -5.8, "upper_mark_eV": -1.4}}, "shares_within_0.3_eV_of_the_valence_band_top_percent": {"Pd 4d": 53, "F 2p": 32, "Ni 3d": 12, "the rest": 3}, "shares_within_0.3_eV_of_the_conduction_band_bottom_percent": {"Pd 4d": 77, "F 2p": 17, "Ni 3d": 1, "the rest": 4}, "shares_of_the_highest_filled_state_percent": {"Pd 4d": 46, "F 2p": 37, "Ni 3d": 15, "the rest": 3}, "shares_of_the_lowest_empty_state_percent": {"Pd 4d": 79, "F 2p": 14, "Ni 3d": 1, "the rest": 6}, "other_spins_edge_below_the_valence_band_top_eV": 0.15, "other_spins_edge_above_the_conduction_band_bottom_eV": 2.06, "top_and_bottom_have_opposite_spins": true}, "ground_state": {"method": "r²SCAN+U", "program": "our DFT code", "energy_above_hull_meV_per_atom": 14, "magnetic_order": "ferrimagnetic"}, "notes_on_the_results": {"notes": ["The remaining notes are on the crystal's structure and ground state.", "The crystal has moments on Pd, which has no U, and in our tests on such compounds the gap in r²SCAN+U was typically a third of HSE06's."]}, "run_times": {"this_property": ["Our DFT code, r²SCAN+U single point with density of states (9 atoms, 6×6×6 k-mesh, 2,028-point k-mesh for the density of states, spin-polarised): 18 s on 16 vCPUs (AMD EPYC)."]}}